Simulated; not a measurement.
{"material": "amorphous Sn₄₁Zn₄₀Al₁₉ oxide", "family": "amorphous oxide semiconductors", "design": {"base": "Sn", "second": "Zn", "second_percent": 40, "third": "Al", "third_percent": 19, "fourth": null, "fourth_percent": 0}, "nominal_atomic_percent": {"Al": 7.58, "O": 60.08, "Sn": 16.37, "Zn": 15.97}, "method": "The learned potential PET-MAD-S 1.6 cooled 6 melts of about 100 atoms (starting temperature 3300 to 3700 K) at 74 to 700 K/ps, with its pressure corrected to DFT's, to 45% of their starting temperature, and then to 300 K in a few ps. r²SCAN+rVV10 then relaxed each glass's atoms and volume at 0 K. Springs kept the hot anions from pairing. So fast a quench leaves more disorder than a real glass has, and the composition may really crystallise or unmix. VASP then calculated the cells in r²SCAN+rVV10 at one k-point, without spin. A cell counts as relaxed if no force is over 0.15 eV/Å. A learned potential proposes how the ions follow a strain or a field, and directions in which it slides are pinned. That can leave one cell's modulus a fifth too high. The moduli are Voigt's averages, an upper bound. Neighbours are counted within 1.32 times the cation's usual distance to its three nearest anions, and their means are over the cations. The mean bond length averages each kind of bond's median. The formation energy is from the elements' crystals and molecules, whose runs had their own cutoff and k-meshes, with no correction. The electrons' responses are plain r²SCAN's. ε∞ is from our DFT code, by perturbation theory on a 3×3×3 mesh, with the cells as VASP had relaxed them. The ions' part of κ is VASP's, with Born charges from a finite field at one k-point. The spectrum is VASP's, of independent electrons on a 3×3×3 mesh, with the empty bands raised by HSE06's shift. Tauc's line is fitted where α is 30,000 to 200,000 per cm, and no gap is given where it ends well below the cells' lowest transitions. The index is at 633 nm, from our DFT code's ε∞, with that spectrum's dispersion.", "check_against_measurements": {"summary": "Against measurements on dense films and bulk glasses of oxides and oxynitrides, this method's mean error, and its root-mean-square error in a change, were: density 1% low and 5% (45 cases); Young's modulus 18% low and 21% (29 cases); index 1% high and 3% (34 cases); dielectric constant κ 3% low and 37% (76 cases); Tauc gap 13% low and 23% (31 cases, and 1 with no value). Over amorphous materials of all sorts, they were 1% high and 2% for 50 bond lengths, and 1% high and 13% for 53 coordination numbers. No formation energy or thermal conductivity was compared. Those cases had ε∞ from VASP's finite field at one k-point, so the index and κ with our DFT code's ε∞ haven't been compared with measurements.", "properties": {"density": {"bar": "met", "least_change_taken_as_resolved": "12%"}, "Young's modulus": {"bar": "missed, with an error in a change of 21% (23% among films), against a bar of 11% and 64% for predicting no change", "least_change_taken_as_resolved": "26%"}, "refractive index": {"bar": "missed, with an error in a change of 4.1% among films, against a bar of 3.5% and 19% for predicting no change", "least_change_taken_as_resolved": "7%"}, "dielectric constant κ": {"bar": "missed, with an error in a change of 37% (45% among films), against a bar of 15% and 90% for predicting no change", "least_change_taken_as_resolved": "57%"}, "mean bond length": {"bar": "missed, with an error in a change of 2.7% among films, against a bar of 2% and 22% for predicting no change", "least_change_taken_as_resolved": "4%"}, "mean coordination number": {"bar": "missed, with an error in a change of 13% (15% among films), against a bar of 10% and 69% for predicting no change", "least_change_taken_as_resolved": "17%"}}}, "density_g_per_cm3": {"mean": 5.793, "standard_error": 0.058, "cells": 6}, "youngs_modulus_gpa": {"mean": 127.44, "standard_error": 2.504, "cells": 6}, "refractive_index": {"mean": 2.044, "standard_error": 0.013, "cells": 4}, "static_dielectric_constant": {"mean": 14.162, "standard_error": 0.413, "cells": 4}, "mean_coordination": {"mean": 5.058, "standard_error": 0.032, "cells": 6}, "mean_bond_length_angstrom": {"mean": 1.998, "standard_error": 0.002, "cells": 6}, "formation_energy_ev_per_atom": {"mean": -1.971, "standard_error": 0.014, "cells": 6}, "reuss_lower_bound_on_youngs_modulus_gpa": 119.574, "neighbours": {"Al": {"O": {"number": 4.63, "median_distance_angstrom": 1.813}}, "O": {"Al": {"number": 0.59, "median_distance_angstrom": 1.813}, "Sn": {"number": 1.568, "median_distance_angstrom": 2.063}, "Zn": {"number": 1.205, "median_distance_angstrom": 2.004}}, "Sn": {"O": {"number": 5.776, "median_distance_angstrom": 2.063}}, "Zn": {"O": {"number": 4.531, "median_distance_angstrom": 2.004}}}, "notes_on_the_results": {"remarks": ["1 of the 6 melts showed Bragg peaks at first, and ended amorphous only when cooled again, faster.", "HSE06's highest filled and lowest empty levels at Γ, which may be a defect's, lie 2.83, 2.74, 2.59, 2.46 eV apart in the cells. It puts the six levels on each side of the gap 1.21 eV further apart, on average, than r²SCAN does.", "No Tauc gap is given, since the fitted line ends below the cells' lowest transitions.", "The cells' own indices are 2.048, 2.050, 2.007, 2.070, and those cells' mean density is 5.825 g/cm³."]}, "run_times": ["r²SCAN response to a field in our DFT code, 4 runs (98 to 103 atoms): 24 to 31 s each on one H100."]}